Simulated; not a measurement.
{"fragment": "NiCl2", "formula": "NiCl2", "covered_by": "I*, 7 in the cell, or 6.1 a nm²", "face": "NiSi₂(111)", "about": "Part of a network of reactions for the thermal atomic layer deposition of NiSi2 on itself. The slab was cut from the crystal at rev-vdW-DF2's lattice (a = 5.437 Å), and is 10.9 Å thick, with its lowest 50% of atoms held and Si outermost. In rev-vdW-DF2 it had the lowest surface energy of 18 endings of 9 low-index faces that aren't polar, each in its smallest cell, at chemical potentials midway between those of the film's equilibria with its two neighbouring solids. In rev-vdW-DF2's tests of this slab with Cl, CO and an adatom, a finer k-mesh than the energies' moved an energy of adsorption by up to 0.02 eV (2.5%), a wider cell (where the site was the same) by 0.009 eV (1.1%), and more held layers by 0.01 eV (1.2%), where the percentages are of those energies' mean size.", "method": "Plane-wave PAW DFT in our DFT code. rev-vdW-DF2 made the structures and vibrations, from starts that learned potentials proposed, and r²SCAN+rVV10, optB88-vdW and RPBE are single points on those structures. optB88-vdW is close kin to rev-vdW-DF2, so their agreement shows little. RPBE has no dispersion, so it binds large fragments too weakly, to the slab and to each other. A star marks what is adsorbed. Energies are electronic, with no zero-point energy unless they say so. PET-MAD ran with D3 dispersion. The slab is Ni36Si72, with its lowest 54 atoms held, in a cell of 1.15 nm² by 27.5 Å, with a dipole correction. Its k-mesh is 2×2 shifted for structures and 3×3 shifted for energies, which are extrapolated from a Gaussian smearing of 0.2 eV. Each energy had a search for lower electronic states. rev-vdW-DF2's also tested for a magnet, and the other methods have spin only where it found one. In a bond or a structure the slab's atoms are marked (s) and the layer's (l), and z is from the slab's highest atom under the layer alone. Atoms count as bonded within 1.22 times the sum of their covalent radii plus 0.1 Å, and hollows of different stacking aren't told apart. Wavenumbers are with the slab held still, so by the reduced mass the stretch of a bond to one of its atoms is too low, by up to about half where that atom is much the lighter. The layer is held still too, so the stretch of a heavy atom's bond to one of its light atoms can be several times too low. The layer's copies are spectators, and whatever the equation names is added to them. Every structure has that same count, which stay whole on the slab but are arranged anew, and its energy is taken against the layer alone, as its own search arranged it, which needn't be the lowest way. What is added can squeeze the spectators into the rest of a small cell, which can cost more than on a wide face at this coverage. Only a metal atom that is added, bare or in a complex, may bond to spectators, and not if one of its ligands is their like. Any other bond to one counts as another species, and so as another step. Whether such a layer would form, or last at a process's temperature, isn't tested here.", "the_layer_alone_in_rev-vdW-DF2": {"copies_by_their_bonds": {"I to 1 Si": 7}}, "known_errors": ["Against 9 binding energies of H, O and small molecules on Ru, Rh and Ir, derived from measurements, the mean absolute error was 0.33 eV (29% of the mean size) in rev-vdW-DF2, 0.49 (43%) in r²SCAN+rVV10, 0.33 (29%) in optB88-vdW and 0.29 (25%) in RPBE. In rev-vdW-DF2, all of them were too strong. RPBE's error is mostly that of NH₃ and two alkanes, which it binds too weakly or not at all. In rev-vdW-DF2, 7 differences between them of over 0.2 eV (0.61 on average) were 25% off, and 100% had the right sign. So rev-vdW-DF2 missed our pass mark (0.2 eV and 25%, with differences under 50% off and 85% right in sign). Trends between faces are barely tested. No measured case had a halogen, a precursor or a large ligand, or was on Mo or a compound.", "In all 26 whole reactions that were checked against tabulated enthalpies (of metal halides, carbonyls and RuO₄), all four methods put the way from the gaseous precursor to the film too far uphill, by a mean 1.6 to 1.9 eV a molecule (47% to 57% of the mean size). Their spread doesn't show this error, and how it's shared among the steps is unknown.", "That check is of clean faces. Among spectators only two values were checked, water's binding among O on Ru and CO's barrier to burning among O on Rh (with 0.44 of a layer, against the measured 0.5), and the mean absolute error was 0.18 eV (20% of the mean size) in rev-vdW-DF2, 0.33 (37%) in r²SCAN+rVV10, 0.18 (21%) in optB88-vdW and 0.27 (30%) in RPBE. These are too few for a pass.", "A lower arrangement may exist. A fragment that is no step's reactant has seldom had such a start.", "Of 161 random states and tops on covered faces, a search twice as long from another seed found one lower by over 0.1 eV for 29 (18%), by 1.12 eV at most, and only a higher one for 25. It found one for 1 of the 2 that had none.", "In 14 random cases with no spin in the narrower cells, VASP's r²SCAN+rVV10 gave the saddles' heights over their two ends within 0.008 eV of this program's on average (1.0% of their mean size), and 0.04 eV at worst."], "search": "The learned potential PET-MAD relaxed 56 starts, and then 32 changes to the lowest. The starts brought the free molecule down onto the layer or into a hole in it, or took its poses from the clean face, so a lower form may lie behind a barrier. Some were set aside, as it broke up (1 start). Another learned potential relaxed the lowest again. DFT relaxed 3 of the proposed structures.", "reaction": "NiCl2(g) → NiCl2*", "its_energy_eV": {"covered": {"rev-vdW-DF2": -2.94, "r²SCAN+rVV10": -2.7, "optB88-vdW": -2.93, "RPBE": -1.42, "range": "1.52 eV, 61% of their mean size (0.24 eV without RPBE)", "signs": "agree"}, "clean": {"rev-vdW-DF2": -3.18, "r²SCAN+rVV10": -2.77, "optB88-vdW": -3.18, "RPBE": -2.14}}, "rise_from_the_clean_face_eV": {"rev-vdW-DF2": 0.24, "r²SCAN+rVV10": 0.07, "optB88-vdW": 0.25, "RPBE": 0.73, "range": "0.66 eV, 205% of their mean size (0.18 eV without RPBE)", "signs": "agree"}, "in_rev-vdW-DF2": {"bonded": "Ni to 1 Ni and 2 Si; Cl to 1 Si (×2); Ni to a spectator's I", "bonded_on_the_clean_face": "Ni to 1 Ni and 2 Si; Cl to 1 Si (×2)", "bonds_to_the_slab_Å": {"Ni1–Si(s)": [2.25, 2.36], "Ni1–Ni(s)": [2.36], "Cl2–Si(s)": [2.21], "Cl3–Si(s)": [2.11]}, "own_bonds_Å": {"Ni1–Cl2": 2.32}, "bader_charge_e": -1.28, "bader_charges_e": {"Ni1": 0.07, "Cl2": -0.64, "Cl3": -0.71}, "work_function_eV": {"the_layer_alone": 5.1, "with_it": 5.1}, "to_the_nearest_spectators_Å": ["Ni1–I(l) 2.52", "Cl2–I(l) 3.72", "Cl2–I(l) 3.76"], "structure_Å": "Ni1 0.00 0.00 1.30; Cl2 -1.53 -1.44 2.29; Cl3 2.28 -1.38 2.05; Ni(s) 0.47 -0.35 -0.98; Si(s) -1.49 -1.36 0.09; Si(s) 0.40 1.89 0.14; Si(s) 2.34 -1.41 -0.05; I(l) 0.39 1.93 2.88; I(l) 0.41 -4.61 2.46; I(l) -3.42 -4.68 2.47"}, "doubts": ["Some of these results are doubtful; see the notes after them."], "notes_on_the_results": {"doubts": ["On PET-MAD 18 of 48 starts of NiCl2* on the clean face broke up, so it may split as it lands. Its state is only the lowest that stayed whole."]}, "run_times": ["a search for a fragment's layers with the learned potential PET-MAD (119 atoms): 1,634 s on 16 vCPUs (AMD EPYC).", "anneals by molecular dynamics, and relaxations with a learned potential, and not DFT (115 atoms): 102 s on one shared H100.", "relaxations with a learned potential, and not DFT, 2 runs (115 to 118 atoms): 1 s each on one shared H100.", "rev-vdW-DF2 relaxation of a slab in our DFT code, 8 runs (115 to 118 atoms): 81 to 476 s each on 16 vCPUs (AMD EPYC, Intel Xeon).", "rev-vdW-DF2 single point on a slab in our DFT code, with a search for lower electronic states, 5 runs (115 to 118 atoms): 27 to 807 s each on 16 vCPUs (AMD EPYC, Intel Xeon).", "a search for a fragment's poses with the learned potential PET-MAD (111 atoms): 668 s on 16 vCPUs (AMD EPYC).", "a search for a fragment's poses among spectators with the learned potential PET-MAD (118 atoms): 988 s on 16 vCPUs (Intel Xeon).", "r²SCAN+rVV10 single point on a slab in our DFT code, with a search for lower electronic states, 3 runs (115 to 118 atoms): 188 to 321 s each on 16 vCPUs (AMD EPYC, Intel Xeon).", "optB88-vdW single point on a slab in our DFT code, with a search for lower electronic states, 3 runs (115 to 118 atoms): 49 to 265 s each on 16 vCPUs (AMD EPYC, Intel Xeon).", "RPBE single point on a slab in our DFT code, with a search for lower electronic states, 3 runs (115 to 118 atoms): 68 to 95 s each on 16 vCPUs (AMD EPYC, Intel Xeon).", "rev-vdW-DF2 force constants of an adsorbate by finite differences in our DFT code (118 atoms): 353 s on 16 vCPUs (AMD EPYC).", "rev-vdW-DF2 relaxation with a molecule's height held in our DFT code, with the learned potential PET-MAD choosing the steps (118 atoms): 728 s on 16 vCPUs (Intel Xeon).", "rev-vdW-DF2 single point on a slab in our DFT code, with a search for lower electronic states (118 atoms): 1,226 s on 32 vCPUs (Intel Xeon).", "r²SCAN+rVV10 single point on a slab in our DFT code, with a search for lower electronic states (118 atoms): 667 s on 32 vCPUs (Intel Xeon).", "optB88-vdW single point on a slab in our DFT code, with a search for lower electronic states (118 atoms): 1,005 s on 32 vCPUs (Intel Xeon).", "RPBE single point on a slab in our DFT code, with a search for lower electronic states (118 atoms): 267 s on 32 vCPUs (Intel Xeon)."]}